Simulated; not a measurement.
{"formula": "DyMoO4F", "space_group": "P2_1/c", "property": "lattice thermal conductivity", "of": {"temperature_K": 600}, "method": {"name": "the phonons' Boltzmann equation with three-phonon, four-phonon and isotope scattering, and wave-like tunnelling between branches, on forces from r²SCAN", "program": "Our DFT code, phono3py 4.13 and FourPhonon 1.3, with our own scripts for the force constants", "known_error": "In our test of r²SCAN near 300 K on 7 crystals with such strongly damped phonons, it was typically a factor of 1.4 from the measured value, and mostly too low."}, "notes": ["The crystal is taken as perfectly ordered, and any mixing of its elements on one kind of site, as in a solid solution, would usually lower the conductivity, and greatly if their masses differ widely.", "The conductivity is a mean over directions, for the perfect lattice as it is at 0 K, whether or not that survives to this temperature.", "The force constants were fitted to the forces in 70 randomly displaced supercells, with Born charges found by perturbation theory in our DFT code with r²SCAN.", "The strongest bonds set the cubic forces' share, which says little of a loosely held atom.", "The carriers' medians are weighted by the heat that each mode carries, and that of the free path needn't be the product of the other two. These medians follow whichever modes still carry the heat, so more scattering can raise them.", "Branches are counted from the lowest at each wavevector.", "The phonons' mesh has 189 wavevectors, and a listed mode's share of the heat is that of all its equivalent wavevectors together. The modes nearest Γ also stand for the longer waves that the mesh misses, so their shares, and those of the lowest frequencies, depend on the mesh. The four-phonon rates are sampled at random, so the lifetime and share of a mode that is scattered mostly that way can be far off.", "Tunnelling between branches is in the conductivity, and is left out of the shares of the heat and of the medians.", "The 4f levels of Dy, which scatter phonons and hold heat in a real crystal, are left out.", "Wavevectors q are in the reciprocal axes of the conventional cell.", "Our tests of these vibrations against measurement had no crystal with a partly filled 4f shell in the core.", "The remaining notes are on the crystal's structure and ground state.", "Dy is calculated as trivalent, with its 4f electrons held in the core, so their moment and levels are left out. Its PAW file is pslibrary's, regenerated with an added f projector that was set by agreement with VASP.", "The gap in r²SCAN is usually too narrow, but the 4f levels that are left out, above all Pr's and Tb's, can really lie inside a wide gap, and make the real one narrower still."], "caution": "Some of these results are doubtful; see the notes after them.", "values": {"conductivity_W_per_m_K": 1.5, "conductivity_by_axis_W_per_m_K": {"a": 1.5, "b": 1.4, "c": 1.6}, "isotopically_pure_conductivity_W_per_m_K": 1.5, "conductivity_in_100_nm_grains_W_per_m_K": 1.3, "conductivity_by_axis_within_one_100_nm_grain_W_per_m_K": {"a": 1.3, "b": 1.2, "c": 1.5}, "frequency_below_which_heat_is_carried_in_100_nm_grains_cm-1": {"50%": 55, "90%": 776}, "percent_of_heat_by_the_lowest_three_branches_in_100_nm_grains": 51, "lattice_thermal_diffusivity_mm2_per_s": 0.54, "isochoric_heat_capacity_MJ_per_m3_K": 2.73, "heat_carriers": {"median_free_path_nm": 8.8, "median_speed_km_per_s": 2.4, "median_lifetime_ps": 3.4, "percent_of_heat_capacity_that_carries_half_the_heat": 0.62}, "frequency_below_which_heat_is_carried_cm-1": {"50%": 48, "90%": 762}, "percent_of_heat_by_frequency_cm-1": {"0 to 100": 74, "100 to 200": 8, "200 to 300": 2, "300 to 400": 2, "400 to 500": 1, "500 to 600": 0, "600 to 700": 0, "700 to 800": 6, "800 to 900": 4, "over 900": 3}, "percent_of_heat_by_branch": {"1": 24, "2": 20, "3": 12, "4": 8, "5": 8, "6": 1, "7 to 84": 27}, "modes_that_carry_the_most_heat": [{"branch": 1, "at": "q = (0, 1/3, 0)", "equivalent_wavevectors": 2, "frequency_cm-1": 21, "speed_km_per_s": 2.2, "lifetime_ps": 30, "percent_of_heat": 3.9}, {"branch": 1, "at": "q = (1/9, 0, −1/7)", "equivalent_wavevectors": 2, "frequency_cm-1": 22, "speed_km_per_s": 2.5, "lifetime_ps": 26, "percent_of_heat": 3.2}, {"branch": 3, "at": "q = (0, 0, 1/7)", "equivalent_wavevectors": 2, "frequency_cm-1": 40, "speed_km_per_s": 5.0, "lifetime_ps": 6.0, "percent_of_heat": 2.8}, {"branch": 1, "at": "q = (0, 0, 1/7)", "equivalent_wavevectors": 2, "frequency_cm-1": 20, "speed_km_per_s": 2.5, "lifetime_ps": 21, "percent_of_heat": 2.5}, {"branch": 3, "at": "q = (1/9, 0, −1/7)", "equivalent_wavevectors": 2, "frequency_cm-1": 44, "speed_km_per_s": 4.8, "lifetime_ps": 5.3, "percent_of_heat": 2.4}, {"branch": 1, "at": "q = (1/9, 1/3, 0)", "equivalent_wavevectors": 4, "frequency_cm-1": 28, "speed_km_per_s": 2.3, "lifetime_ps": 11, "percent_of_heat": 2.3}, {"branch": 2, "at": "q = (0, 1/3, 0)", "equivalent_wavevectors": 2, "frequency_cm-1": 24, "speed_km_per_s": 2.6, "lifetime_ps": 13, "percent_of_heat": 2.2}, {"branch": 5, "at": "q = (0, 1/3, 1/7)", "equivalent_wavevectors": 4, "frequency_cm-1": 55, "speed_km_per_s": 4.0, "lifetime_ps": 3.7, "percent_of_heat": 2.2}], "heat_capacity_weighted_anharmonic_linewidth_percent_of_frequency": 6.4, "cubic_forces_at_classical_thermal_displacements_percent_of_harmonic": 20, "four_phonon_percent_of_heat_carrying_phonons_scattering": 29, "tunnelling_percent_of_conductivity": 34}, "structure": {"cell": {"a": 5.197, "b": 12.27, "c": 6.642, "beta": 113.11}, "sites": [["Dy", "4e", 0.1386, 0.0513, 0.3003], ["Mo", "4e", 0.4221, 0.1434, 0.8707], ["O", "4e", 0.1922, 0.0655, 0.9618], ["O", "4e", 0.2627, 0.6535, 0.4064], ["O", "4e", 0.308, 0.2234, 0.2939], ["O", "4e", 0.4959, 0.0692, 0.6638], ["F", "4e", 0.0443, 0.5986, 0.9622]], "relaxed_in": "r²SCAN", "starting_structure": "a calculated one from the Materials Project"}, "ground_state": {"method": "r²SCAN", "program": "our DFT code", "energy_above_hull_meV_per_atom": 0, "magnetic_order_without_4f_moments": "none"}, "notes_on_the_results": {"notes": ["The conductivity would be 33% higher without four-phonon scattering, and unchanged in the relaxation-time approximation.", "Our own correction for the longest sound waves, which phono3py's mesh samples poorly, gives 12% of the conductivity.", "The grains' walls are taken to scatter every phonon. The conductivity in grains includes 0.50 W/(m K) of tunnelling, which was calculated again with the walls' scattering added to the modes' widths. The values by axis within one grain include tunnelling.", "Tunnelling isn't calculated again for the mean values without four-phonon scattering and with one isotope of each element, but is held at 0.50 W/(m K).", "By the fitted force constants, the lowest optical mode at Γ is 48 cm⁻¹, with 53% of its kinetic energy on Dy, 26% on Mo and 14% on O; and the lowest mode of the waves that double the cell, at q = (0, 1/2, 0), is 30 cm⁻¹, moving the atoms mostly along c, with 50% of its kinetic energy on Dy, 28% on Mo and 17% on O. Under 40 cm⁻¹ the fit can be off by tens of cm⁻¹, and can hide a weak instability. A mode can be low because its atoms are heavy, so these shares needn't show which atom is held most loosely.", "At 600 K its phonons are strongly damped. Heat then also shifts their frequencies, which is left out, and can change the value by a third or more.", "A separate calculation of its harmonic spectrum, by frozen waves, found no imaginary mode at its own wavevectors."]}, "run_times": {"this_property": ["Drawing of randomly displaced supercells: 3 s on 4 vCPUs (AMD EPYC).", "Our DFT code, r²SCAN single point, 72 runs: from 9 s (140 atoms, 1 k-point) to 36 s (140 atoms, 6 k-points) on 16 vCPUs (AMD EPYC), summing to 18 min.", "Our DFT code, r²SCAN single point, 2 runs (84 atoms, 2 k-points): 22 to 23 s each on 4 vCPUs (AMD EPYC).", "Our DFT code, r²SCAN DFPT permittivity and Born charges with their ground state (28 atoms, 24 k-points): 2.6 min on 16 vCPUs (AMD EPYC).", "phono3py and FourPhonon, phonon Boltzmann transport with three-phonon scattering and randomly sampled four-phonon processes, after a fit of force constants to given forces (28 atoms, 189 three-phonon q-points): 5.9 min on 16 vCPUs (AMD EPYC).", "Together these used 7.2 vCPU-hours."]}}